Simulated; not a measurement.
{"formula": "Fe3Sn7", "space_group": "Im-3m", "property": "Mössbauer parameters", "of": {"nucleus": "119Sn"}, "method": {"name": "r²SCAN", "program": "dft", "known_error": "In our tests its isomer shifts missed 27 measured ones by 0.12 mm/s on average, and its splittings were typically a quarter off, and too large for tin(II)."}, "notes": ["The parameters are for atoms at rest. Velocities are for the γ ray of 23.87 keV. The splitting has the sign of eQVzz, for the excited level's tabulated quadrupole moment Q of −132 mb (Stone, IAEA, INDC(NDS)-0833, 2021). A site's number counts its element's sites in the structure's order.", "The hyperfine field rests on the calculated magnetic order, leaves out its orbital and dipolar parts, and isn't given as a value. At Sb in Pd₂MnSb it was 15% too large (Phys. Rev. C 13, OSTI 7362589).", "The isomer shift is against CaSnO₃ or SnO₂, from the density at the nucleus by a straight line that is fitted to the measured shifts of 27 sites. How well it ranks similar crystals hasn't been tested.", "Spin–orbit coupling is left out, which can move the gradients at and beside Sn. In our tests it moved some heavy elements' by next to nothing, and Bi's in Bi₂Se₃ by over half.", "The gradients are those of the magnetic state, whose order, uneven filling of the orbitals or slight distortion can give a site a gradient or an asymmetry that the structure's symmetry forbids.", "Where the asymmetry is near 1, the signs and Vzz's axis say little.", "A range runs over a site's atoms, which the magnetic state makes differ.", "The remaining notes are on the crystal's structure and ground state.", "r²SCAN puts the magnetic metals Cr, Fe and Co too low in energy beside many of their compounds, so one that has been made can seem unstable, most of all where that element is among its competing phases. r²SCAN puts grey tin, the reference for Sn, about 0.1 eV per atom too far below white tin, the metal (against the real difference in Mehl et al., arXiv:2010.07168). So a metal's formation energy can be about 0.1 eV too high for each Sn atom, as our fit to measured intermetallics also finds, with a wide scatter. That changes its energy above the hull only where elemental Sn is a competing phase.", "A non-collinear magnetic order, of which none was calculated, may be lower.", "r²SCAN can give a metal moments that are too large, or that the real one lacks, and can choose the wrong order."], "caution": "The crystal's structure or ground state is in some doubt; see the notes after the results.", "structure": {"cell": {"a": 9.434}, "sites": [["Fe", "12e", 0.363, 0, 0], ["Sn", "12d", 0.25, 0, 0.5], ["Sn", "16f", 0.1623, 0.1623, 0.1623]], "relaxed_in": "r²SCAN", "starting_structure": "a calculated one from the Alexandria database"}, "values": {"sites": {"Sn1": {"isomer_shift_mm_per_s": {"from": 2.16, "to": 2.32}, "quadrupole_splitting_mm_per_s": {"from": 1.64, "to": 1.78}, "Vzz_1e21_V_per_m2": {"from": -21.5, "to": -19.8}, "asymmetry": {"from": 0.0, "to": 0.05}, "Vzz_axis": "along ⟨100⟩", "contact_hyperfine_field_T": null}, "Sn2": {"isomer_shift_mm_per_s": 2.29, "quadrupole_splitting_mm_per_s": -0.16, "Vzz_1e21_V_per_m2": 1.75, "asymmetry": 0.86, "Vzz_axis": "at 28° to its shortest bond (to Sn)", "contact_hyperfine_field_T": null}}, "mean_isomer_shift_mm_per_s": 2.28}, "ground_state": {"method": "r²SCAN", "program": "dft", "energy_above_hull_meV_per_atom": 228, "magnetic_order": "antiferromagnetic"}, "notes_on_the_results": {"notes": ["At Sn1 the calculation gives a contact hyperfine field of size 0.0 to 56.8 T.", "At Sn2, a coarser mesh of k-points changes the quadrupole splitting by 0.01 mm/s.", "At Sn2 the calculation gives a contact hyperfine field of size 8.4 T.", "By Löwdin's projections, Sn1's valence shell holds 1.60 s and 2.59 p electrons, of which the p orbital along the axis of Vzz holds 1.02 electrons, and the two across it 0.79 each on average; Sn2's valence shell holds 1.52 s and 2.63 p electrons, of which the p orbital along the axis of Vzz holds 0.84 electrons, and the two across it 0.90 each on average. These counts move charge from anions to cations, so they compare only between sites with like neighbours, and to about 0.03 electron. In our tests such counts followed large changes of a gradient, but not always those of about 10%. In a few test crystals an s electron was worth about +3.6 mm/s of shift, and a p electron −0.4.", "The remaining notes are on the crystal's structure and ground state.", "In its magnetic order, a distortion strains the crystal by up to 0.3% and shifts atoms by up to 0.02 Å, which is averaged out in the structure that is given."]}, "run_times": {"this_property": ["r²SCAN single point with electric field gradients, 2 runs (40 atoms, spin-polarised): 2.5 min (72 k-points) and 4.4 min (128 k-points) on 16 vCPUs (AMD EPYC).", "r²SCAN single point (40 atoms, 108 k-points, spin-polarised): 3.8 min on 16 vCPUs (AMD EPYC).", "Together these used 2.8 vCPU-hours."]}}